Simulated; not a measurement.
{"formula": "YPtSb", "space_group": "F-43m", "property": "the gap in a hybrid made for molecules, with unscreened exchange at long range", "method": {"name": "a long-range corrected hybrid, starting from the crystal as relaxed in r²SCAN", "program": "dft", "settings": {"hybrid": "CAM-B3LYP"}, "run_in": "CAM-B3LYP", "as_run": ["The DFT code calculated the crystal as relaxed in r²SCAN, with no atom moved, in CAM-B3LYP, which has 19% exact exchange at short range and 65% at long range, with parameters fitted to molecules."], "in_general": "CAM-B3LYP (Yanai et al., 2004) and LC-ωPBE (Vydrov and Scuseria, 2006) lack a crystal's screening. Spin–orbit coupling and zero-point motion are left out. Allowing for those, in our tests CAM-B3LYP's gaps were 1 to 3 eV too wide in semiconductors and main-group oxides, and LC-ωPBE's 4 to 5, reaching 5 and 7 with partly filled d shells. CAM-B3LYP was within about 1 eV in alkali halides and alkaline-earth fluorides. The DFT code gives the levels and the moments. Our own scripts find the band edges, taking levels between the k-mesh's points from a like hybrid of shorter range."}, "notes": ["The DFT code calculated the crystal as relaxed in r²SCAN, with no atom moved, in CAM-B3LYP, which has 19% exact exchange at short range and 65% at long range, with parameters fitted to molecules."], "values": {"band_gap_by_CAM-B3LYP_in_eV": 2.88}, "structure": {"cell": {"a": 6.585}, "sites": [["Y", "4a", 0, 0, 0], ["Pt", "4c", 0.25, 0.25, 0.25], ["Sb", "4b", 0.5, 0.5, 0.5]], "relaxed_in": "r²SCAN", "starting_structure": "a measured one from the Crystallography Open Database"}, "notes_on_the_results": {"notes": ["Band gap (CAM-B3LYP): 2.88 eV, direct, at Γ. r²SCAN's own gap is 0.46 eV, and direct."]}, "run_times": {"this_calculation": ["CAM-B3LYP single point (3 atoms, 6×6×6 k-mesh): 24 s on 16 vCPUs (AMD EPYC)."]}}